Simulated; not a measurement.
{"formula": "C6H15Cu6NS5", "space_group": "P-1", "property": "relaxed structure and formation energy", "method": {"name": "r²SCAN+rVV10", "program": "dft", "known_error": "On molecular and organic crystals with hydrogen in our tests, none with a Hubbard U, it put 14 formation energies 0.1 eV per atom below their measured enthalpies, and made volumes 5% too small, on average. Its competing phases and elements may have used any of our builds. Put on one zero, their energies agreed within 0.13 meV per atom in nine of ten, but about one magnetic run in fifty ended in another state."}, "notes": ["The hull is built from a list of measured and predicted phases of these elements, in the same method. Most of those were relaxed by a learned potential and then loosely by DFT, which in a few left the potential's cell as it was.", "In our tests the cohesive energies of 22 transition metals missed by 0.4 eV per atom on average, and a compound carries its elements' errors in proportion.", "The formation energy leaves out zero-point energy, which matters with so much hydrogen.", "An organic compound can lie far above the hull and still keep, since its bonds change only over high barriers.", "The groups are judged by their atoms' distances, and leave out bonds to metals.", "A label such as H1 counts that element's sites, in the structure's order.", "r²SCAN+rVV10 puts Cu's and Ag's filled d levels too high, so such a compound's gap is typically 0.6 to 1.1 eV too narrow, and can close."], "caution": "Some of these results are doubtful; see the notes after them.", "values": {"formation_energy_eV_per_atom": -0.115, "energy_above_hull_meV_per_atom": 142, "cohesive_energy_eV_per_atom": 3.94, "band_gap_eV": 1.52, "gap_is_direct": false, "least_direct_gap_eV": 1.66, "density_g_per_cm3": 2.84, "volume_Å3_per_atom": 11.39, "magnetic_order": "none", "covalent_groups_of_non_metals_per_formula_unit": {"CN": 1, "CH3S": 5}, "dimensions_of_bonding": 3, "is_polar": false, "nearest_neighbours_Å": {"H–C": 1.09, "N–C": 1.17, "C–S": 1.82, "Cu–C": 1.88, "N–Cu": 1.92, "Cu–S": 2.2}, "neighbours": {"N": "1 C at 1.17 Å and 1 Cu at 1.92 Å (C–N–Cu 178°)", "H1, H2, H3, H4, H5, H6, H7, H8, H9, H10, H11, H12, H13, H14 and H15": "1 C at 1.09 Å", "Cu1 and Cu2": "3 S at 2.20 to 2.34 Å and 3 Cu at 2.60 to 2.88 Å", "Cu3": "1 N at 1.92 Å, 2 S at 2.22 and 2.27 Å and 4 Cu at 2.55 to 2.88 Å", "Cu4": "1 C at 1.88 Å, 2 S at 2.22 and 2.23 Å and 1 Cu at 2.86 Å [CuCS₂ trigonal plane]", "Cu5": "3 S (2 at 2.20 and 1 at 2.28 Å) and 3 Cu (1 at 2.64, 1 at 2.70 and 1 at 2.86 Å) [CuS₃ trigonal plane]", "Cu6": "3 S (1 at 2.20 and 2 at 2.25 Å) and 2 Cu at 2.55 and 2.75 Å [CuS₃, with angles of 112, 120 and 123°]", "C1, C2, C4, C5 and C6": "3 H at 1.09 Å and 1 S at 1.82 to 1.83 Å", "C3": "1 N at 1.17 Å and 1 Cu at 1.88 Å (N–C–Cu 179°)", "S1, S2, S4 and S5": "1 C at 1.83 Å and 3 Cu at 2.20 to 2.34 Å", "S3": "1 C at 1.82 Å and 4 Cu at 2.20 to 2.28 Å"}, "lowest_mixture_of_other_formulas": [{"formula": "CH4", "space_group": "I-43m", "share_of_atoms": 0.417, "formation_energy_eV_per_atom": -0.258, "structure_is_from": "the Materials Project"}, {"formula": "Cu3S2", "space_group": "P-42_1m", "share_of_atoms": 0.227, "formation_energy_eV_per_atom": -0.267, "structure_is_by_analogy": true}, {"formula": "(NH4)2S", "space_group": "Fm-3m", "share_of_atoms": 0.167, "formation_energy_eV_per_atom": -0.377, "structure_is_from": "OQMD"}, {"formula": "C", "share_of_atoms": 0.099}, {"formula": "CuS", "space_group": "R-3m", "share_of_atoms": 0.091, "formation_energy_eV_per_atom": -0.291, "structure_is_from": "our own calculations"}], "energy_above_that_mixture_meV_per_atom": 142}, "measured": ["The calculation began from the structure of COD 4308655 (Li and Wu, Inorganic Chemistry, 2005, doi:10.1021/ic0484856).", "Measured: volume 12.21 Å³/atom (293 K, diffraction)."], "structure": {"cell": {"a": 8.472, "b": 8.785, "c": 12.019, "alpha": 68.52, "beta": 83.57, "gamma": 64.74}, "sites": [["N", "2i", 0.1216, 0.1816, 0.4074], ["H", "2i", 0.2148, 0.3087, 0.6411], ["H", "2i", 0.122, 0.6134, 0.3683], ["H", "2i", 0.1827, 0.7834, 0.3706], ["H", "2i", 0.1496, 0.547, 0.5782], ["H", "2i", 0.2722, 0.6713, 0.2649], ["H", "2i", 0.2551, 0.8842, 0.0574], ["H", "2i", 0.3709, 0.3986, 0.6312], ["H", "2i", 0.3673, 0.8599, 0.9266], ["H", "2i", 0.3781, 0.9535, 0.3247], ["H", "2i", 0.4087, 0.2387, 0.4656], ["H", "2i", 0.3837, 0.7574, 0.5268], ["H", "2i", 0.429, 0.4473, 0.4077], ["H", "2i", 0.4642, 0.6976, 0.0696], ["H", "2i", 0.5852, 0.1513, 0.7846], ["H", "2i", 0.4567, 1.0389, 0.7798], ["Cu", "2i", 0.013, 0.1454, 0.1141], ["Cu", "2i", -0.002, 0.3172, 0.88], ["Cu", "2i", 0.0578, 0.3122, 0.2394], ["Cu", "2i", 0.2137, 0.9828, 0.675], ["Cu", "2i", 0.2671, 0.6233, 0.8228], ["Cu", "2i", 0.3142, 0.3875, 0.1483], ["C", "2i", 0.1572, 0.7234, 0.3137], ["C", "2i", 0.2345, 0.4216, 0.6452], ["C", "2i", 0.1559, 0.104, 0.5099], ["C", "2i", 0.3413, 0.7875, 0.0166], ["C", "2i", 0.4135, 0.9618, 0.2334], ["C", "2i", 0.4937, 0.3049, 0.4207], ["S", "2i", 0.0249, 0.108, 0.7936], ["S", "2i", 0.1841, 0.4345, 0.7942], ["S", "2i", 0.232, 0.6543, 0.0052], ["S", "2i", 0.2582, 0.1708, 0.127], ["S", "2i", 0.4554, 0.7276, 0.723]], "relaxed_in": "r²SCAN+rVV10", "before_relaxation": {"source": "a measured one from the Crystallography Open Database", "space_group": "P-1", "cell": {"a": 8.551, "b": 9.162, "c": 11.813, "alpha": 74.26, "beta": 87.64, "gamma": 65.2}, "sites": [["N", "2i", 0.1676, 0.1408, 0.4267], ["H", "2i", 0.1032, 0.4198, 0.5945], ["H", "2i", 0.1035, 0.7078, 0.3799], ["H", "2i", 0.1749, 0.8443, 0.3583], ["H", "2i", 0.2343, 0.4984, 0.5949], ["H", "2i", 0.2393, 0.711, 0.2872], ["H", "2i", 0.2784, 0.8438, 0.0683], ["H", "2i", 0.2902, 0.3073, 0.6563], ["H", "2i", 0.3781, 0.8047, 0.9581], ["H", "2i", 0.3979, 0.9115, 0.2424], ["H", "2i", 0.404, 0.3118, 0.4309], ["H", "2i", 0.4137, 0.6962, 0.5435], ["H", "2i", 0.4348, 0.4747, 0.3904], ["H", "2i", 0.4465, 0.6774, 0.0835], ["H", "2i", 0.4867, 0.0614, 0.8606], ["H", "2i", 0.4952, 0.9859, 0.755], ["Cu", "2i", 0.0191, 0.1383, 0.114], ["Cu", "2i", 0.022, 0.2816, 0.8805], ["Cu", "2i", 0.1002, 0.2786, 0.2649], ["Cu", "2i", 0.2362, 0.9436, 0.6869], ["Cu", "2i", 0.2592, 0.5969, 0.8286], ["Cu", "2i", 0.3135, 0.3938, 0.1348], ["C", "2i", 0.1419, 0.7788, 0.3217], ["C", "2i", 0.196, 0.4168, 0.6395], ["C", "2i", 0.2008, 0.063, 0.5226], ["C", "2i", 0.3448, 0.7567, 0.0325], ["C", "2i", 0.44, 0.9884, 0.195], ["C", "2i", 0.4862, 0.3559, 0.4012], ["S", "2i", 0.0341, 0.0814, 0.7937], ["S", "2i", 0.1201, 0.4642, 0.7784], ["S", "2i", 0.215, 0.6511, 0.0091], ["S", "2i", 0.2572, 0.1812, 0.1155], ["S", "2i", 0.4504, 0.6867, 0.7395]]}}, "notes_on_the_results": {"notes": ["DFT reaches this structure both by itself and after a learned potential has taken the relaxation's first steps. No distortion of lower symmetry was looked for, except any that an order of spins or orbitals brings, so the crystal may be unstable against one.", "The crystal's relaxation moved far from the starting structure.", "Its volume ends 7% smaller than in the measured structure from which it began.", "Through their 3 S, Cu1, Cu2, Cu5 and Cu6 each share corners with 7 Cu (Cu–S–Cu 69 to 136°). Through its 1 N and 2 S, Cu3 shares corners with 4 Cu (Cu–S–Cu 69 to 81°). Through its 2 S, Cu4 shares corners with 4 Cu (Cu–S–Cu 81 to 135°). That count leaves out C.", "The formation energy is relative to N₂ molecules, H₂ molecules, fcc Cu, graphite and orthorhombic S₈.", "The CuS in the mixture lies 8 meV per atom below a measured form, which is in space group P6_3/mmc (COD 9009723).", "No moments survive from a start with parallel spins.", "The band gap is indirect, from the zone-boundary point k = (0.5, 0.5, 0) to the zone-boundary point k = (0.5, 0, 0). The least direct gap lies at a point near k = (0.49, 0.27, 0.22). Here k is in the reciprocal axes of the conventional cell."]}, "run_times": {"relaxation_and_ground_state": ["The learned potential PET-MAD, first guess at the structure, which DFT may not use (66 atoms): 50 s on 4 vCPUs (AMD EPYC).", "r²SCAN+rVV10 single point, 3 runs (66 atoms): from 16 s (18 k-points, spin-polarised) to 28 s (60 k-points) on 16 vCPUs (AMD EPYC), summing to 66 s.", "r²SCAN+rVV10 relaxation, 4 runs (66 atoms): from 13 s (12 k-points, 2 steps) to 74 s (18 k-points, 16 steps) on 16 vCPUs (AMD EPYC), summing to 2.5 min.", "r²SCAN+rVV10 single point with band energies, 4 runs (66 atoms, 18 k-points): from 12 s (bands at 15 k-points) to 46 s (bands at 95 k-points) on 16 vCPUs (AMD EPYC), summing to 1.9 min.", "Together these used 92 vCPU-minutes."]}}